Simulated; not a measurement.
{"formula": "C12H16OSi", "space_group": "P2_1", "property": "Bader charges", "method": {"name": "r²SCAN+rVV10, with Bader's analysis of the density", "program": "our DFT code", "known_error": "In our tests on over 100 crystals, our DFT code's and VASP's mean charges of an element differed by 0.01 e in the median, and by about 0.3 e at most, in perchlorates, where our DFT code's match a calculation with all the electrons."}, "notes": ["Sites are numbered by element in the order of the structure's list, and are given only where an element's atoms differ by 0.05 e or more.", "A Bader charge is not an oxidation state: in a salt it's usually smaller, and in an alloy it also counts how the atoms share the space.", "Our own script averages the atoms' charges, and gives any maximum of the density on a bond between two like atoms of a non-metal or metalloid to those atoms.", "The remaining notes are on the crystal's structure and ground state.", "In a crystal of molecules, the gap in r²SCAN+rVV10 was typically 35 to 45% narrower than by G₀W₀ in our tests."], "structure": {"cell": {"a": 5.914, "b": 7.327, "c": 12.732, "beta": 101.99}, "sites": [["H", "2a", -0.0026, 0, 0.12], ["H", "2a", -0.0069, 0.4492, 0.6976], ["H", "2a", -0.021, 0.7503, 0.6471], ["H", "2a", 0.0012, 0.8832, 0.5338], ["H", "2a", 0.1129, 0.6588, 0.5458], ["H", "2a", 0.1877, 0.3333, 0.0291], ["H", "2a", 0.1744, 0.226, 0.6159], ["H", "2a", 0.2774, 0.2359, 0.2182], ["H", "2a", 0.3157, 0.5465, 0.402], ["H", "2a", 0.3557, 0.0343, 0.0238], ["H", "2a", 0.2966, 0.6802, 0.2223], ["H", "2a", 0.2883, 0.7233, 0.0197], ["H", "2a", 0.4333, 0.3755, 0.4954], ["H", "2a", 0.4212, 0.071, 0.3105], ["H", "2a", 0.4092, 0.0763, 0.5127], ["H", "2a", 0.4636, 0.6303, 0.8013], ["Si", "2a", 0.3777, 0.8692, 0.6622], ["C", "2a", 0.0937, 0.3776, 0.8638], ["C", "2a", 0.0888, 0.3467, 0.7505], ["C", "2a", 0.0897, 0.7821, 0.5908], ["C", "2a", 0.1994, 0.2818, 0.9505], ["C", "2a", 0.1917, 0.2159, 0.7024], ["C", "2a", 0.2341, -0.0019, 0.8516], ["C", "2a", 0.3428, 0.1106, 0.9492], ["C", "2a", 0.3392, 0.0604, 0.7584], ["C", "2a", 0.4349, 0.6421, 0.1826], ["C", "2a", 0.4468, 0.185, 0.2588], ["C", "2a", 0.4756, 0.4767, 0.4395], ["C", "2a", 0.4305, 0.6656, 0.0778], ["O", "2a", 0.0885, 0.8809, 0.8489]], "relaxed_in": "r²SCAN+rVV10", "starting_structure": "a measured one from the Crystallography Open Database"}, "values": {"mean_charges_e": {"H": 0.04, "Si": 2.92, "C": -0.2, "O": -1.21}, "charges_of_unlike_sites_e": {"H1": 0.05, "H2": 0.04, "H3": 0.04, "H4": 0.01, "H5": 0.01, "H6": 0.09, "H7": 0.04, "H8": 0.05, "H9": 0.03, "H10": 0.06, "H11": 0.07, "H12": 0.09, "H13": 0.02, "H14": 0.02, "H15": 0.01, "H16": 0.03, "C1": -0.04, "C2": -0.04, "C3": -0.79, "C4": -0.08, "C5": -0.08, "C6": 1.05, "C7": 0.0, "C8": -0.63, "C9": -0.08, "C10": -0.82, "C11": -0.78, "C12": -0.08}, "mean_basin_volumes_Å3": {"H": 6.8, "Si": 4.5, "C": 11.3, "O": 18.8}}, "ground_state": {"method": "r²SCAN+rVV10", "program": "our DFT code", "energy_above_hull_meV_per_atom": 248, "magnetic_order": "none"}, "notes_on_the_results": {"notes": ["The remaining notes are on the crystal's structure and ground state.", "Its volume ends 7% smaller than in the measured structure from which it began. The calculation leaves out thermal and zero-point expansion."]}, "run_times": {"this_property": ["Our DFT code, r²SCAN+rVV10 single point with Bader charges (60 atoms, 72 k-points): 44 s on 16 vCPUs (AMD EPYC)."]}}